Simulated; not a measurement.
{"formula": "Ta2Nb5Mo", "space_group": "I4/mmm", "property": "electric field gradients and quadrupole couplings", "method": {"name": "r²SCAN", "program": "dft", "known_error": "In our tests on 74 crystals, 83 quadrupole couplings of various elements lay typically 10% from the measured ones, and within 25% four times in five, though small ones can be far off."}, "notes": ["The gradients are for atoms at rest. Vzz is the tensor's principal value of largest size. A coupling is the size of eQVzz/h, for the isotope's tabulated quadrupole moment Q (Stone, IAEA, INDC(NDS)-0833, 2021). A site's number counts its element's sites in the structure's order.", "Spin–orbit coupling is left out, which can move the gradients at and beside Ta. In our tests it moved some heavy elements' by next to nothing, and Bi's in Bi₂Se₃ by over half."], "caution": "Some of these results are doubtful; see the notes after them.", "values": {"sites": {"Ta": {"Vzz_1e21_V_per_m2": 2.92, "asymmetry": 0.0, "isotope": "181Ta", "quadrupole_coupling_size_MHz": 224, "highest_NQR_line_MHz": 48.0}, "Nb1": {"Vzz_1e21_V_per_m2": -0.68, "asymmetry": 0.0, "Vzz_axis": "along c", "isotope": "93Nb", "quadrupole_coupling_size_MHz": 5.23, "highest_NQR_line_MHz": 0.871}, "Nb2": {"Vzz_1e21_V_per_m2": -1.41, "asymmetry": 0.72, "Vzz_axis": "at right angles to c", "isotope": "93Nb", "quadrupole_coupling_size_MHz": 10.9, "highest_NQR_line_MHz": 1.73}, "Mo": {"Vzz_1e21_V_per_m2": -1.17, "asymmetry": 0.0, "isotope": "95Mo", "quadrupole_coupling_size_MHz": 0.624, "highest_NQR_line_MHz": 0.187}}}, "structure": {"cell": {"a": 4.635, "c": 13.159}, "sites": [["Ta", "4e", 0, 0, 0.2493], ["Nb", "2a", 0, 0, 0], ["Nb", "8g", 0, 0.5, 0.122], ["Mo", "2b", 0, 0, 0.5]], "relaxed_in": "r²SCAN", "starting_structure": "a calculated one from the Alexandria database"}, "ground_state": {"method": "r²SCAN", "program": "dft", "energy_above_hull_meV_per_atom": 28, "magnetic_order": "none"}, "notes_on_the_results": {"notes": ["At Nb2, a coarser mesh of k-points changes the gradient by 10%.", "By Löwdin's projections, Nb1's d orbitals hold 4.39 electrons, and dxy + dx²−y² − (dxz + dyz)/2 − dz² is +0.05, with z along the axis of Vzz; Nb2's d orbitals hold 4.36 electrons, and dxy + dx²−y² − (dxz + dyz)/2 − dz² is +0.05, with z along the axis of Vzz. These counts move charge from anions to cations, so they compare only between sites with like neighbours, and to about 0.03 electron. A positive imbalance makes Vzz more positive, but uneven p orbitals, which aren't counted, often outweigh it.", "At Ta and Mo, a coarser mesh of k-points may change the gradient by up to a quarter, or by 0.04 × 10²¹ V/m² where it is small."]}, "run_times": {"this_property": ["r²SCAN single point with electric field gradients (8 atoms, 3,087 k-points): 8 s on 16 vCPUs (AMD EPYC).", "r²SCAN single point with electric field gradients (8 atoms, 1,600 k-points): 16 s on 4 vCPUs (AMD EPYC).", "r²SCAN single point (8 atoms, 800 k-points): 17 s on 4 vCPUs (AMD EPYC).", "Together these used 4.3 vCPU-minutes."]}}